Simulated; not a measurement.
{"material": "amorphous Nb₀.₆Zr₀.₄O₂.₃ on 4H-SiC", "family": "amorphous insulators on GaN and silicon carbide", "design": {"channel": "4H-SiC", "host": "Nb", "guest": "Zr", "share": 0.4, "nitrogen": 0}, "what": "one periodic stack of amorphous Nb₀.₆Zr₀.₄O₂.₃ and 4H-SiC(0001), with two interfaces", "formula": "Nb18Zr12C120H24O81Si120", "method": "Quenched from the melt with the learned potential PET-MAD, and partly relaxed in r²SCAN with the channel's inner planes held. The barriers use this stack's line-up, HSE06 edges for the channel, and dielectric-dependent PBE0 edges for the vibrating glass. The channel is two mirrored halves, whose backs are capped with hydrogen and face each other across a gap.", "check_against_measurements": {"summary": "Barriers for holes were compared with 18 photoemission values from three groups, mostly of simple oxides on GaN. A change of insulator within one group's values was 0.63 eV off, against 1.03 eV for predicting no change, but among the metal oxides alone it was hardly better than predicting no change. Barriers for electrons failed the same check (1.6 eV off, no better than no change), and oxynitrides, the interface's own dipole and the other properties are unchecked.", "properties": {"barrier for holes": {"bar": "missed, with an error in a change of 0.63 eV, where 0.5 was allowed and predicting no change gives 1.03", "least_change_taken_as_resolved": "0.65 eV"}}, "failed": {"barrier for electrons": "an error in a change of 1.63 eV, against a bar of 0.50 and 1.60 for predicting no change"}}, "known_limit": "Against 12 measured cases on GaN and SiC, ten of this method's conduction edges were within about 0.8 eV, as often high as low. MgO's was about 3 eV too low, and that of an oxide of Al and Ti 1.5 eV too high. So a change in the barrier for electrons between insulators was no better than predicting none.", "caveats": ["By our own rule, a cell is partly crystallised if its cations' strongest Bragg peak is over half a perfect crystal's. Glassy ones have 0.15 to 0.4 of it, and some lie between.", "The hybrid's gaps of these glasses can miss those of real films by about 2 eV either way. Silica's is 9.9 eV against a measured 8.9 (Afanas'ev and Stesmans, 2000), and MgO's barriers on GaN are 2.3 eV for holes and 0.1 for electrons, against a measured 1.2 and 2.8 (Supardan and colleagues, 2019)."], "quench_ps": 13.8, "partly_crystallised": false, "strongest_bragg_peak_of_the_cations": 0.262, "barriers_ev": {"electrons": -0.129, "holes": 2.165}, "r2scan_gap_at_one_k_point_ev": 2.124, "largest_force_left_ev_angstrom": 0.074, "structure_from_learned_potential": {"lattice_angstrom": [[9.228, 5.328, 0.0], [-9.228, 5.328, 0.0], [0.0, 0.0, 46.835]], "sites_fractional": [["Si", 0.0061, 0.5082, 0.5864], ["Si", 0.1744, 0.8385, 0.5847], ["Si", 0.9947, 0.9994, 0.5872], ["Si", 0.1657, 0.3325, 0.5857], ["Si", 0.3416, 0.6668, 0.5865], ["Si", 0.3329, 0.1662, 0.5851], ["Si", 0.5045, 0.5008, 0.585], ["Si", 0.6695, 0.8329, 0.5843], ["Si", 0.5013, 0.0058, 0.5846], ["Si", 0.6692, 0.3328, 0.5848], ["Si", 0.8359, 0.6671, 0.5859], ["Si", 0.8307, 0.165, 0.5844], ["C", 0.1742, 0.6702, 0.5723], ["C", 0.3354, 0.0031, 0.5706], ["C", 0.1642, 0.1652, 0.5729], ["C", 0.3349, 0.498, 0.5723], ["C", 0.5027, 0.8364, 0.5725], ["C", 0.5015, 0.333, 0.5722], ["C", 0.6697, 0.6667, 0.5712], ["C", 0.8336, 0.0002, 0.5711], ["C", 0.6676, 0.1684, 0.5706], ["C", 0.8362, 0.5012, 0.5721], ["C", 0.0027, 0.8354, 0.5732], ["C", 0.0005, 0.3362, 0.573], ["Si", 0.1682, 0.6672, 0.5318], ["Si", 0.3335, 0.0004, 0.531], ["Si", 0.1657, 0.166, 0.532], ["Si", 0.3333, 0.4995, 0.5317], ["Si", 0.5001, 0.8338, 0.5317], ["Si", 0.5002, 0.3332, 0.5316], ["Si", 0.6673, 0.6665, 0.5313], ["Si", 0.8335, 0.9999, 0.5313], ["Si", 0.6667, 0.1669, 0.531], ["Si", 0.8339, 0.5002, 0.5317], ["Si", 0.0002, 0.8339, 0.5321], ["Si", 0.0001, 0.3342, 0.532], ["C", 0.1667, 0.5, 0.518], ["C", 0.3333, 0.8333, 0.518], ["C", 0.1667, 1.0, 0.518], ["C", 0.3333, 0.3333, 0.518], ["C", 0.5, 0.6667, 0.518], ["C", 0.5, 0.1667, 0.518], ["C", 0.6667, 0.5, 0.518], ["C", 0.8333, 0.8333, 0.518], ["C", 0.6667, 1.0, 0.518], ["C", 0.8333, 0.3333, 0.518], ["C", 0.0, 0.6667, 0.518], ["C", 0.0, 0.1667, 0.518], ["Si", 0.1667, 0.5, 0.4776], ["Si", 0.3333, 0.8333, 0.4776], ["Si", 0.1667, 1.0, 0.4776], ["Si", 0.3333, 0.3333, 0.4776], ["Si", 0.5, 0.6667, 0.4776], ["Si", 0.5, 0.1667, 0.4776], ["Si", 0.6667, 0.5, 0.4776], ["Si", 0.8333, 0.8333, 0.4776], ["Si", 0.6667, 1.0, 0.4776], ["Si", 0.8333, 0.3333, 0.4776], ["Si", 0.0, 0.6667, 0.4776], ["Si", 0.0, 0.1667, 0.4776], ["C", 0.1667, 0.6667, 0.4641], ["C", 0.3333, 0.0, 0.4641], ["C", 0.1667, 0.1667, 0.4641], ["C", 0.3333, 0.5, 0.4641], ["C", 0.5, 0.8333, 0.4641], ["C", 0.5, 0.3333, 0.4641], ["C", 0.6667, 0.6667, 0.4641], ["C", 0.8333, 0.0, 0.4641], ["C", 0.6667, 0.1667, 0.4641], ["C", 0.8333, 0.5, 0.4641], ["C", 0.0, 0.8333, 0.4641], ["C", 0.0, 0.3333, 0.4641], ["Si", 0.1667, 0.6667, 0.4238], ["Si", 0.3333, 0.0, 0.4238], ["Si", 0.1667, 0.1667, 0.4238], ["Si", 0.3333, 0.5, 0.4238], ["Si", 0.5, 0.8333, 0.4238], ["Si", 0.5, 0.3333, 0.4238], ["Si", 0.6667, 0.6667, 0.4238], ["Si", 0.8333, 0.0, 0.4238], ["Si", 0.6667, 0.1667, 0.4238], ["Si", 0.8333, 0.5, 0.4238], ["Si", 0.0, 0.8333, 0.4238], ["Si", 0.0, 0.3333, 0.4238], ["C", 1.0, 0.5, 0.4105], ["C", 0.1667, 0.8333, 0.4105], ["C", 0.0, 0.0, 0.4105], ["C", 0.1667, 0.3333, 0.4105], ["C", 0.3333, 0.6667, 0.4105], ["C", 0.3333, 0.1667, 0.4105], ["C", 0.5, 0.5, 0.4105], ["C", 0.6667, 0.8333, 0.4105], ["C", 0.5, 1.0, 0.4105], ["C", 0.6667, 0.3333, 0.4105], ["C", 0.8333, 0.6667, 0.4105], ["C", 0.8333, 0.1667, 0.4105], ["Si", 1.0, 0.5, 0.3701], ["Si", 0.1667, 0.8333, 0.3701], ["Si", 0.0, 0.0, 0.3701], ["Si", 0.1667, 0.3333, 0.3701], ["Si", 0.3333, 0.6667, 0.3701], ["Si", 0.3333, 0.1667, 0.3701], ["Si", 0.5, 0.5, 0.3701], ["Si", 0.6667, 0.8333, 0.3701], ["Si", 0.5, 1.0, 0.3701], ["Si", 0.6667, 0.3333, 0.3701], ["Si", 0.8333, 0.6667, 0.3701], ["Si", 0.8333, 0.1667, 0.3701], ["C", 0.1667, 0.6667, 0.3566], ["C", 0.3333, 0.0, 0.3566], ["C", 0.1667, 0.1667, 0.3566], ["C", 0.3333, 0.5, 0.3566], ["C", 0.5, 0.8333, 0.3566], ["C", 0.5, 0.3333, 0.3566], ["C", 0.6667, 0.6667, 0.3566], ["C", 0.8333, 0.0, 0.3566], ["C", 0.6667, 0.1667, 0.3566], ["C", 0.8333, 0.5, 0.3566], ["C", 0.0, 0.8333, 0.3566], ["C", 0.0, 0.3333, 0.3566], ["H", 0.1667, 0.6667, 0.3338], ["H", 0.3333, 0.0, 0.3338], ["H", 0.1667, 0.1667, 0.3338], ["H", 0.3333, 0.5, 0.3338], ["H", 0.5, 0.8333, 0.3338], ["H", 0.5, 0.3333, 0.3338], ["H", 0.6667, 0.6667, 0.3338], ["H", 0.8333, 0.0, 0.3338], ["H", 0.6667, 0.1667, 0.3338], ["H", 0.8333, 0.5, 0.3338], ["H", 0.0, 0.8333, 0.3338], ["H", 0.0, 0.3333, 0.3338], ["Si", 0.9962, 0.5018, 0.9993], ["Si", 0.1644, 0.8376, 0.9997], ["Si", 0.9995, 0.005, 0.9994], ["Si", 0.1672, 0.3393, 0.0004], ["Si", 0.335, 0.6704, 0.0004], ["Si", 0.3281, 0.1681, 0.9984], ["Si", 0.4984, 0.5036, 0.0009], ["Si", 0.6655, 0.837, 0.9996], ["Si", 0.4977, 0.999, 0.0003], ["Si", 0.6646, 0.3388, 0.0009], ["Si", 0.8306, 0.6671, 0.9995], ["Si", 0.8309, 0.1751, 0.9984], ["C", 0.1657, 0.669, 0.0123], ["C", 0.332, 0.0034, 0.0126], ["C", 0.1657, 0.171, 0.0132], ["C", 0.333, 0.504, 0.0141], ["C", 0.4994, 0.8347, 0.0142], ["C", 0.4959, 0.3346, 0.0129], ["C", 0.666, 0.6701, 0.0131], ["C", 0.8321, 0.0059, 0.0119], ["C", 0.6634, 0.1695, 0.013], ["C", 0.832, 0.5023, 0.0141], ["C", 0.9971, 0.836, 0.0132], ["C", 0.9991, 0.3368, 0.0129], ["Si", 0.1664, 0.667, 0.0533], ["Si", 0.333, 0.0008, 0.0533], ["Si", 0.1667, 0.1674, 0.0535], ["Si", 0.3333, 0.5008, 0.0541], ["Si", 0.4999, 0.8333, 0.054], ["Si", 0.4989, 0.3331, 0.0536], ["Si", 0.6668, 0.6675, 0.0536], ["Si", 0.8332, 0.0013, 0.053], ["Si", 0.6663, 0.1671, 0.0535], ["Si", 0.8334, 0.5005, 0.0539], ["Si", 0.9993, 0.8337, 0.0534], ["Si", 0.9996, 0.3337, 0.0534], ["C", 0.1667, 0.5, 0.0671], ["C", 0.3333, 0.8333, 0.0671], ["C", 0.1667, 1.0, 0.0671], ["C", 0.3333, 0.3333, 0.0671], ["C", 0.5, 0.6667, 0.0671], ["C", 0.5, 0.1667, 0.0671], ["C", 0.6667, 0.5, 0.0671], ["C", 0.8333, 0.8333, 0.0671], ["C", 0.6667, 1.0, 0.0671], ["C", 0.8333, 0.3333, 0.0671], ["C", 0.0, 0.6667, 0.0671], ["C", 0.0, 0.1667, 0.0671], ["Si", 0.1667, 0.5, 0.1075], ["Si", 0.3333, 0.8333, 0.1075], ["Si", 0.1667, 1.0, 0.1075], ["Si", 0.3333, 0.3333, 0.1075], ["Si", 0.5, 0.6667, 0.1075], ["Si", 0.5, 0.1667, 0.1075], ["Si", 0.6667, 0.5, 0.1075], ["Si", 0.8333, 0.8333, 0.1075], ["Si", 0.6667, 1.0, 0.1075], ["Si", 0.8333, 0.3333, 0.1075], ["Si", 0.0, 0.6667, 0.1075], ["Si", 0.0, 0.1667, 0.1075], ["C", 0.1667, 0.6667, 0.121], ["C", 0.3333, 0.0, 0.121], ["C", 0.1667, 0.1667, 0.121], ["C", 0.3333, 0.5, 0.121], ["C", 0.5, 0.8333, 0.121], ["C", 0.5, 0.3333, 0.121], ["C", 0.6667, 0.6667, 0.121], ["C", 0.8333, 0.0, 0.121], ["C", 0.6667, 0.1667, 0.121], ["C", 0.8333, 0.5, 0.121], ["C", 0.0, 0.8333, 0.121], ["C", 0.0, 0.3333, 0.121], ["Si", 0.1667, 0.6667, 0.1613], ["Si", 0.3333, 0.0, 0.1613], ["Si", 0.1667, 0.1667, 0.1613], ["Si", 0.3333, 0.5, 0.1613], ["Si", 0.5, 0.8333, 0.1613], ["Si", 0.5, 0.3333, 0.1613], ["Si", 0.6667, 0.6667, 0.1613], ["Si", 0.8333, 0.0, 0.1613], ["Si", 0.6667, 0.1667, 0.1613], ["Si", 0.8333, 0.5, 0.1613], ["Si", 0.0, 0.8333, 0.1613], ["Si", 0.0, 0.3333, 0.1613], ["C", 1.0, 0.5, 0.1746], ["C", 0.1667, 0.8333, 0.1746], ["C", 0.0, 0.0, 0.1746], ["C", 0.1667, 0.3333, 0.1746], ["C", 0.3333, 0.6667, 0.1746], ["C", 0.3333, 0.1667, 0.1746], ["C", 0.5, 0.5, 0.1746], ["C", 0.6667, 0.8333, 0.1746], ["C", 0.5, 1.0, 0.1746], ["C", 0.6667, 0.3333, 0.1746], ["C", 0.8333, 0.6667, 0.1746], ["C", 0.8333, 0.1667, 0.1746], ["Si", 1.0, 0.5, 0.215], ["Si", 0.1667, 0.8333, 0.215], ["Si", 0.0, 0.0, 0.215], ["Si", 0.1667, 0.3333, 0.215], ["Si", 0.3333, 0.6667, 0.215], ["Si", 0.3333, 0.1667, 0.215], ["Si", 0.5, 0.5, 0.215], ["Si", 0.6667, 0.8333, 0.215], ["Si", 0.5, 1.0, 0.215], ["Si", 0.6667, 0.3333, 0.215], ["Si", 0.8333, 0.6667, 0.215], ["Si", 0.8333, 0.1667, 0.215], ["C", 0.1667, 0.6667, 0.2285], ["C", 0.3333, 0.0, 0.2285], ["C", 0.1667, 0.1667, 0.2285], ["C", 0.3333, 0.5, 0.2285], ["C", 0.5, 0.8333, 0.2285], ["C", 0.5, 0.3333, 0.2285], ["C", 0.6667, 0.6667, 0.2285], ["C", 0.8333, 0.0, 0.2285], ["C", 0.6667, 0.1667, 0.2285], ["C", 0.8333, 0.5, 0.2285], ["C", 0.0, 0.8333, 0.2285], ["C", 0.0, 0.3333, 0.2285], ["H", 0.1667, 0.6667, 0.2514], ["H", 0.3333, 0.0, 0.2514], ["H", 0.1667, 0.1667, 0.2514], ["H", 0.3333, 0.5, 0.2514], ["H", 0.5, 0.8333, 0.2514], ["H", 0.5, 0.3333, 0.2514], ["H", 0.6667, 0.6667, 0.2514], ["H", 0.8333, 0.0, 0.2514], ["H", 0.6667, 0.1667, 0.2514], ["H", 0.8333, 0.5, 0.2514], ["H", 0.0, 0.8333, 0.2514], ["H", 0.0, 0.3333, 0.2514], ["O", 0.5053, 0.1375, 0.7297], ["O", 0.7878, 0.0755, 0.6697], ["Nb", 0.5224, 0.7031, 0.8426], ["Nb", 0.8072, 0.9351, 0.6513], ["O", 0.0963, 0.1595, 0.6781], ["Nb", 0.2655, 0.72, 0.8806], ["O", 0.1852, 0.3659, 0.9655], ["O", 0.5195, 0.7419, 0.804], ["O", 0.673, 0.3457, 0.7748], ["O", 0.9168, 0.3741, 0.8177], ["O", 0.164, 0.9134, 0.6701], ["Zr", 0.0966, 0.6848, 0.7463], ["O", 0.3193, 0.4802, 0.6714], ["O", 0.8109, 0.1494, 0.6187], ["O", 0.1685, 0.7105, 0.9132], ["O", 0.9907, 0.8606, 0.9191], ["O", 0.4996, 0.0294, 0.6192], ["O", 0.7142, 0.3282, 0.6748], ["O", 0.5287, 0.1326, 0.8613], ["Zr", 0.6439, 0.0528, 0.8811], ["O", 0.6008, 0.7996, 0.6678], ["O", 0.4942, 0.5042, 0.9657], ["O", 0.4073, 0.4185, 0.9167], ["O", 0.4884, 0.024, 0.7878], ["O", 0.9817, 0.5013, 0.9643], ["Nb", 0.0451, 0.9768, 0.7076], ["O", 0.369, 0.6577, 0.6208], ["Nb", 0.7279, 0.523, 0.7567], ["Nb", 0.0149, 0.9208, 0.8321], ["Zr", 0.8072, 0.8244, 0.8956], ["O", 0.4813, 0.9577, 0.911], ["O", 0.3104, 0.1632, 0.9632], ["O", 0.8383, 0.6597, 0.6209], ["Nb", 0.5213, 0.855, 0.9381], ["O", 0.8264, 0.6543, 0.9648], ["O", 0.477, 0.8271, 0.8622], ["O", 0.3705, 0.5296, 0.8552], ["Zr", 0.7189, 0.4989, 0.6499], ["Zr", 0.6531, 0.1523, 0.7619], ["O", 0.3972, 0.2138, 0.6745], ["O", 0.1556, 0.3257, 0.621], ["O", 0.6086, 0.9135, 0.753], ["Zr", 0.2174, 0.3345, 0.8745], ["O", 0.1281, 0.1792, 0.911], ["Nb", 0.3406, 0.0836, 0.8673], ["Nb", 0.5902, 0.4564, 0.9332], ["O", 0.9664, 0.9542, 0.8676], ["O", 0.9942, 0.366, 0.673], ["Nb", 0.155, 0.0592, 0.9339], ["O", 0.1971, 0.8525, 0.6198], ["Nb", 0.4269, 0.2379, 0.715], ["O", 0.1745, 0.4488, 0.9071], ["O", 0.5228, 0.5079, 0.62], ["O", 0.2173, 0.68, 0.6684], ["Zr", 0.416, 0.8264, 0.7764], ["Zr", 0.0022, 0.6887, 0.9382], ["Nb", 0.891, 0.4102, 0.7032], ["O", 0.0668, 0.5175, 0.7234], ["Zr", 0.784, 0.9135, 0.7663], ["O", 0.7023, 0.6209, 0.9123], ["Nb", 0.3036, 0.4987, 0.9364], ["O", 0.351, 0.6717, 0.9646], ["O", 0.8847, 0.5005, 0.9163], ["O", 0.3508, 0.2629, 0.8661], ["O", 0.2129, 0.0355, 0.8316], ["O", 0.6965, 0.7353, 0.8576], ["O", 0.6551, 0.8382, 0.9646], ["O", 0.8917, 0.8738, 0.6784], ["O", 0.8154, 0.1239, 0.7805], ["O", 0.8239, 0.2046, 0.9642], ["O", 0.3045, 0.8058, 0.7417], ["Nb", 0.0883, 0.6976, 0.6504], ["O", 0.9687, 0.7298, 0.8309], ["O", 0.6731, 0.3288, 0.6203], ["O", 0.0856, 0.2478, 0.843], ["O", 0.9213, 0.9918, 0.7335], ["O", 0.2862, 0.0514, 0.9063], ["O", 0.1548, 0.8384, 0.965], ["O", 0.4963, 0.9768, 0.9658], ["O", 0.0249, 0.5416, 0.6208], ["O", 0.7552, 0.057, 0.8471], ["O", 0.9163, 0.5909, 0.6724], ["O", 0.6968, 0.9157, 0.9094], ["O", 0.2521, 0.8687, 0.8646], ["O", 0.601, 0.5566, 0.6705], ["Nb", 0.4872, 0.6269, 0.6502], ["Zr", 0.9034, 0.1832, 0.8205], ["O", 0.6722, 0.8191, 0.6191], ["O", 0.926, 0.6029, 0.777], ["O", 0.6097, 0.3123, 0.9165], ["O", 0.1407, 0.5913, 0.8538], ["O", 0.2302, 0.1326, 0.7242], ["Zr", 0.6735, 0.1567, 0.6491], ["Nb", 0.3371, 0.0392, 0.651], ["Nb", 0.1375, 0.328, 0.6611], ["O", 0.6653, 0.3547, 0.9656], ["O", 0.7928, 0.2131, 0.9055], ["O", 0.9636, 0.9935, 0.6219], ["O", 0.1958, 0.6764, 0.7893], ["O", 0.8311, 0.5381, 0.724], ["Nb", 0.7964, 0.3269, 0.9354], ["O", 0.9179, 0.9739, 0.8044], ["O", 0.5376, 0.418, 0.7335], ["O", 0.4829, 0.0277, 0.6698], ["Zr", 0.0269, 0.5853, 0.8158], ["O", 0.0538, 0.8305, 0.726], ["O", 0.7261, 0.697, 0.7661], ["O", 0.4135, 0.685, 0.9141], ["O", 0.7997, 0.2563, 0.7263], ["O", 0.3267, 0.1545, 0.6198], ["O", 0.0155, 0.0197, 0.9649]]}, "structure_after_r2scan": {"lattice_angstrom": [[9.228, 5.328, 0.0], [-9.228, 5.328, 0.0], [0.0, 0.0, 46.835]], "sites_fractional": [["Si", 0.0055, 0.5048, 0.5859], ["Si", 0.1735, 0.8348, 0.5848], ["Si", 0.9939, 0.9967, 0.5869], ["Si", 0.1653, 0.3297, 0.5852], ["Si", 0.3409, 0.6637, 0.5865], ["Si", 0.3323, 0.1632, 0.5852], ["Si", 0.5028, 0.4984, 0.5846], ["Si", 0.6689, 0.8317, 0.5839], ["Si", 0.5008, 0.0031, 0.5838], ["Si", 0.6683, 0.3303, 0.5848], ["Si", 0.8341, 0.664, 0.5861], ["Si", 0.8318, 0.1656, 0.5838], ["C", 0.1736, 0.6677, 0.5724], ["C", 0.334, 0.0, 0.5707], ["C", 0.1641, 0.1626, 0.5728], ["C", 0.3339, 0.4958, 0.572], ["C", 0.5016, 0.8338, 0.5723], ["C", 0.5006, 0.3307, 0.5722], ["C", 0.6689, 0.6651, 0.5713], ["C", 0.8335, 0.9994, 0.5711], ["C", 0.6672, 0.1667, 0.5704], ["C", 0.8354, 0.499, 0.5723], ["C", 0.0018, 0.8325, 0.5735], ["C", 0.0013, 0.3349, 0.5725], ["Si", 0.1684, 0.6668, 0.5318], ["Si", 0.3332, 0.9999, 0.531], ["Si", 0.1657, 0.1654, 0.5319], ["Si", 0.3331, 0.4992, 0.5316], ["Si", 0.4999, 0.8333, 0.5316], ["Si", 0.5, 0.3326, 0.5316], ["Si", 0.6674, 0.6662, 0.5313], ["Si", 0.8335, 0.9998, 0.5312], ["Si", 0.6666, 0.1668, 0.5308], ["Si", 0.8336, 0.4997, 0.5317], ["Si", 0.0001, 0.8333, 0.5321], ["Si", 0.0003, 0.334, 0.5317], ["C", 0.1667, 0.5, 0.518], ["C", 0.3333, 0.8333, 0.518], ["C", 0.1667, 1.0, 0.518], ["C", 0.3333, 0.3333, 0.518], ["C", 0.5, 0.6667, 0.518], ["C", 0.5, 0.1667, 0.518], ["C", 0.6667, 0.5, 0.518], ["C", 0.8333, 0.8333, 0.518], ["C", 0.6667, 1.0, 0.518], ["C", 0.8333, 0.3333, 0.518], ["C", 0.0, 0.6667, 0.518], ["C", 0.0, 0.1667, 0.518], ["Si", 0.1667, 0.5, 0.4776], ["Si", 0.3333, 0.8333, 0.4776], ["Si", 0.1667, 1.0, 0.4776], ["Si", 0.3333, 0.3333, 0.4776], ["Si", 0.5, 0.6667, 0.4776], ["Si", 0.5, 0.1667, 0.4776], ["Si", 0.6667, 0.5, 0.4776], ["Si", 0.8333, 0.8333, 0.4776], ["Si", 0.6667, 1.0, 0.4776], ["Si", 0.8333, 0.3333, 0.4776], ["Si", 0.0, 0.6667, 0.4776], ["Si", 0.0, 0.1667, 0.4776], ["C", 0.1667, 0.6667, 0.4641], ["C", 0.3333, 0.0, 0.4641], ["C", 0.1667, 0.1667, 0.4641], ["C", 0.3333, 0.5, 0.4641], ["C", 0.5, 0.8333, 0.4641], ["C", 0.5, 0.3333, 0.4641], ["C", 0.6667, 0.6667, 0.4641], ["C", 0.8333, 0.0, 0.4641], ["C", 0.6667, 0.1667, 0.4641], ["C", 0.8333, 0.5, 0.4641], ["C", 0.0, 0.8333, 0.4641], ["C", 0.0, 0.3333, 0.4641], ["Si", 0.1667, 0.6667, 0.4238], ["Si", 0.3333, 0.0, 0.4238], ["Si", 0.1667, 0.1667, 0.4238], ["Si", 0.3333, 0.5, 0.4238], ["Si", 0.5, 0.8333, 0.4238], ["Si", 0.5, 0.3333, 0.4238], ["Si", 0.6667, 0.6667, 0.4238], ["Si", 0.8333, 0.0, 0.4238], ["Si", 0.6667, 0.1667, 0.4238], ["Si", 0.8333, 0.5, 0.4238], ["Si", 0.0, 0.8333, 0.4238], ["Si", 0.0, 0.3333, 0.4238], ["C", 1.0, 0.5, 0.4105], ["C", 0.1667, 0.8333, 0.4105], ["C", 0.0, 0.0, 0.4105], ["C", 0.1667, 0.3333, 0.4105], ["C", 0.3333, 0.6667, 0.4105], ["C", 0.3333, 0.1667, 0.4105], ["C", 0.5, 0.5, 0.4105], ["C", 0.6667, 0.8333, 0.4105], ["C", 0.5, 1.0, 0.4105], ["C", 0.6667, 0.3333, 0.4105], ["C", 0.8333, 0.6667, 0.4105], ["C", 0.8333, 0.1667, 0.4105], ["Si", 1.0, 0.5, 0.3701], ["Si", 0.1667, 0.8333, 0.3701], ["Si", 0.0, 0.0, 0.3701], ["Si", 0.1667, 0.3333, 0.3701], ["Si", 0.3333, 0.6667, 0.3701], ["Si", 0.3333, 0.1667, 0.3701], ["Si", 0.5, 0.5, 0.3701], ["Si", 0.6667, 0.8333, 0.3701], ["Si", 0.5, 1.0, 0.3701], ["Si", 0.6667, 0.3333, 0.3701], ["Si", 0.8333, 0.6667, 0.3701], ["Si", 0.8333, 0.1667, 0.3701], ["C", 0.1667, 0.6667, 0.3566], ["C", 0.3333, 0.0, 0.3566], ["C", 0.1667, 0.1667, 0.3566], ["C", 0.3333, 0.5, 0.3566], ["C", 0.5, 0.8333, 0.3566], ["C", 0.5, 0.3333, 0.3566], ["C", 0.6667, 0.6667, 0.3566], ["C", 0.8333, 0.0, 0.3566], ["C", 0.6667, 0.1667, 0.3566], ["C", 0.8333, 0.5, 0.3566], ["C", 0.0, 0.8333, 0.3566], ["C", 0.0, 0.3333, 0.3566], ["H", 0.1667, 0.6667, 0.3338], ["H", 0.3333, 0.0, 0.3338], ["H", 0.1667, 0.1667, 0.3338], ["H", 0.3333, 0.5, 0.3338], ["H", 0.5, 0.8333, 0.3338], ["H", 0.5, 0.3333, 0.3338], ["H", 0.6667, 0.6667, 0.3338], ["H", 0.8333, 0.0, 0.3338], ["H", 0.6667, 0.1667, 0.3338], ["H", 0.8333, 0.5, 0.3338], ["H", 0.0, 0.8333, 0.3338], ["H", 0.0, 0.3333, 0.3338], ["Si", 0.0007, 0.5023, 0.0012], ["Si", 0.1639, 0.8354, 0.9994], ["Si", 0.9984, 0.0011, 0.0002], ["Si", 0.1649, 0.335, 0.0012], ["Si", 0.3334, 0.6668, 0.0007], ["Si", 0.328, 0.1649, 0.9981], ["Si", 0.4972, 0.4997, 0.0005], ["Si", 0.6651, 0.8335, 0.9996], ["Si", 0.4977, 0.9957, 0.9999], ["Si", 0.6641, 0.336, 0.0006], ["Si", 0.8331, 0.6658, 0.0003], ["Si", 0.8303, 0.173, 0.9985], ["C", 0.1682, 0.6703, 0.0133], ["C", 0.3323, 0.0009, 0.0121], ["C", 0.1655, 0.1679, 0.0132], ["C", 0.3323, 0.5008, 0.014], ["C", 0.4993, 0.832, 0.014], ["C", 0.4954, 0.3318, 0.0127], ["C", 0.6655, 0.6668, 0.0128], ["C", 0.8313, 0.0036, 0.0118], ["C", 0.6627, 0.1669, 0.0127], ["C", 0.8318, 0.4991, 0.0142], ["C", 0.9982, 0.8345, 0.0137], ["C", 0.9982, 0.3337, 0.0135], ["Si", 0.1673, 0.6678, 0.0537], ["Si", 0.3331, 0.0003, 0.0531], ["Si", 0.1668, 0.1668, 0.0536], ["Si", 0.3333, 0.5003, 0.0541], ["Si", 0.4998, 0.8329, 0.0539], ["Si", 0.4987, 0.3324, 0.0535], ["Si", 0.6665, 0.6667, 0.0535], ["Si", 0.8329, 0.0009, 0.0531], ["Si", 0.6659, 0.1666, 0.0534], ["Si", 0.833, 0.4996, 0.054], ["Si", 0.9997, 0.8334, 0.0537], ["Si", 0.9992, 0.3328, 0.0538], ["C", 0.1667, 0.5, 0.0671], ["C", 0.3333, 0.8333, 0.0671], ["C", 0.1667, 1.0, 0.0671], ["C", 0.3333, 0.3333, 0.0671], ["C", 0.5, 0.6667, 0.0671], ["C", 0.5, 0.1667, 0.0671], ["C", 0.6667, 0.5, 0.0671], ["C", 0.8333, 0.8333, 0.0671], ["C", 0.6667, 1.0, 0.0671], ["C", 0.8333, 0.3333, 0.0671], ["C", 0.0, 0.6667, 0.0671], ["C", 0.0, 0.1667, 0.0671], ["Si", 0.1667, 0.5, 0.1075], ["Si", 0.3333, 0.8333, 0.1075], ["Si", 0.1667, 1.0, 0.1075], ["Si", 0.3333, 0.3333, 0.1075], ["Si", 0.5, 0.6667, 0.1075], ["Si", 0.5, 0.1667, 0.1075], ["Si", 0.6667, 0.5, 0.1075], ["Si", 0.8333, 0.8333, 0.1075], ["Si", 0.6667, 1.0, 0.1075], ["Si", 0.8333, 0.3333, 0.1075], ["Si", 0.0, 0.6667, 0.1075], ["Si", 0.0, 0.1667, 0.1075], ["C", 0.1667, 0.6667, 0.121], ["C", 0.3333, 0.0, 0.121], ["C", 0.1667, 0.1667, 0.121], ["C", 0.3333, 0.5, 0.121], ["C", 0.5, 0.8333, 0.121], ["C", 0.5, 0.3333, 0.121], ["C", 0.6667, 0.6667, 0.121], ["C", 0.8333, 0.0, 0.121], ["C", 0.6667, 0.1667, 0.121], ["C", 0.8333, 0.5, 0.121], ["C", 0.0, 0.8333, 0.121], ["C", 0.0, 0.3333, 0.121], ["Si", 0.1667, 0.6667, 0.1613], ["Si", 0.3333, 0.0, 0.1613], ["Si", 0.1667, 0.1667, 0.1613], ["Si", 0.3333, 0.5, 0.1613], ["Si", 0.5, 0.8333, 0.1613], ["Si", 0.5, 0.3333, 0.1613], ["Si", 0.6667, 0.6667, 0.1613], ["Si", 0.8333, 0.0, 0.1613], ["Si", 0.6667, 0.1667, 0.1613], ["Si", 0.8333, 0.5, 0.1613], ["Si", 0.0, 0.8333, 0.1613], ["Si", 0.0, 0.3333, 0.1613], ["C", 1.0, 0.5, 0.1746], ["C", 0.1667, 0.8333, 0.1746], ["C", 0.0, 0.0, 0.1746], ["C", 0.1667, 0.3333, 0.1746], ["C", 0.3333, 0.6667, 0.1746], ["C", 0.3333, 0.1667, 0.1746], ["C", 0.5, 0.5, 0.1746], ["C", 0.6667, 0.8333, 0.1746], ["C", 0.5, 1.0, 0.1746], ["C", 0.6667, 0.3333, 0.1746], ["C", 0.8333, 0.6667, 0.1746], ["C", 0.8333, 0.1667, 0.1746], ["Si", 1.0, 0.5, 0.215], ["Si", 0.1667, 0.8333, 0.215], ["Si", 0.0, 0.0, 0.215], ["Si", 0.1667, 0.3333, 0.215], ["Si", 0.3333, 0.6667, 0.215], ["Si", 0.3333, 0.1667, 0.215], ["Si", 0.5, 0.5, 0.215], ["Si", 0.6667, 0.8333, 0.215], ["Si", 0.5, 1.0, 0.215], ["Si", 0.6667, 0.3333, 0.215], ["Si", 0.8333, 0.6667, 0.215], ["Si", 0.8333, 0.1667, 0.215], ["C", 0.1667, 0.6667, 0.2285], ["C", 0.3333, 0.0, 0.2285], ["C", 0.1667, 0.1667, 0.2285], ["C", 0.3333, 0.5, 0.2285], ["C", 0.5, 0.8333, 0.2285], ["C", 0.5, 0.3333, 0.2285], ["C", 0.6667, 0.6667, 0.2285], ["C", 0.8333, 0.0, 0.2285], ["C", 0.6667, 0.1667, 0.2285], ["C", 0.8333, 0.5, 0.2285], ["C", 0.0, 0.8333, 0.2285], ["C", 0.0, 0.3333, 0.2285], ["H", 0.1667, 0.6667, 0.2514], ["H", 0.3333, 0.0, 0.2514], ["H", 0.1667, 0.1667, 0.2514], ["H", 0.3333, 0.5, 0.2514], ["H", 0.5, 0.8333, 0.2514], ["H", 0.5, 0.3333, 0.2514], ["H", 0.6667, 0.6667, 0.2514], ["H", 0.8333, 0.0, 0.2514], ["H", 0.6667, 0.1667, 0.2514], ["H", 0.8333, 0.5, 0.2514], ["H", 0.0, 0.8333, 0.2514], ["H", 0.0, 0.3333, 0.2514], ["O", 0.5048, 0.1092, 0.7289], ["O", 0.7856, 0.053, 0.6677], ["Nb", 0.5023, 0.6532, 0.8439], ["Nb", 0.8057, 0.9107, 0.651], ["O", 0.0953, 0.134, 0.6774], ["Nb", 0.2537, 0.6833, 0.8813], ["O", 0.1747, 0.3523, 0.9661], ["O", 0.5011, 0.6893, 0.8053], ["O", 0.6726, 0.3122, 0.7745], ["O", 0.9234, 0.3431, 0.8162], ["O", 0.1664, 0.9003, 0.6708], ["Zr", 0.1008, 0.6597, 0.7464], ["O", 0.3092, 0.4578, 0.6715], ["O", 0.8179, 0.1612, 0.6181], ["O", 0.1608, 0.6832, 0.9138], ["O", 0.9794, 0.8295, 0.9198], ["O", 0.4999, 0.026, 0.6186], ["O", 0.715, 0.3126, 0.6748], ["O", 0.5229, 0.0985, 0.8618], ["Zr", 0.6341, 0.0074, 0.8784], ["O", 0.5981, 0.7749, 0.6682], ["O", 0.4865, 0.4903, 0.9651], ["O", 0.3743, 0.3797, 0.9169], ["O", 0.4899, 0.9894, 0.7869], ["O", 0.0102, 0.5149, 0.9669], ["Nb", 0.0504, 0.9487, 0.7056], ["O", 0.3676, 0.6523, 0.621], ["Nb", 0.726, 0.4922, 0.7566], ["Nb", 0.0074, 0.8922, 0.833], ["Zr", 0.7883, 0.7756, 0.8979], ["O", 0.4764, 0.9297, 0.9105], ["O", 0.3123, 0.1574, 0.9625], ["O", 0.8316, 0.6542, 0.6214], ["Nb", 0.5108, 0.8333, 0.9392], ["O", 0.8403, 0.6566, 0.966], ["O", 0.4653, 0.7878, 0.8619], ["O", 0.3418, 0.4896, 0.8572], ["Zr", 0.7217, 0.4898, 0.6503], ["Zr", 0.6504, 0.1216, 0.7608], ["O", 0.401, 0.1989, 0.6745], ["O", 0.1557, 0.3182, 0.6205], ["O", 0.6082, 0.8734, 0.7532], ["Zr", 0.1983, 0.2887, 0.8767], ["O", 0.1107, 0.1367, 0.9113], ["Nb", 0.3361, 0.0521, 0.8694], ["Nb", 0.5494, 0.4025, 0.9338], ["O", 0.9362, 0.9014, 0.8679], ["O", 0.9891, 0.3404, 0.6724], ["Nb", 0.1432, 0.0228, 0.9355], ["O", 0.1966, 0.8438, 0.6202], ["Nb", 0.4266, 0.2123, 0.7148], ["O", 0.1564, 0.4197, 0.9069], ["O", 0.5154, 0.5013, 0.6196], ["O", 0.2194, 0.6657, 0.6686], ["Zr", 0.4184, 0.7896, 0.7766], ["Zr", 0.9961, 0.6576, 0.9406], ["Nb", 0.8881, 0.3838, 0.7027], ["O", 0.0635, 0.4928, 0.723], ["Zr", 0.7902, 0.8852, 0.7648], ["O", 0.6799, 0.5684, 0.9158], ["Nb", 0.2854, 0.4772, 0.9362], ["O", 0.3461, 0.6634, 0.9647], ["O", 0.8736, 0.4601, 0.9185], ["O", 0.3432, 0.2311, 0.8681], ["O", 0.2052, 0.0055, 0.8346], ["O", 0.6697, 0.6771, 0.8606], ["O", 0.6548, 0.8305, 0.9644], ["O", 0.891, 0.8455, 0.6778], ["O", 0.8161, 0.0934, 0.7784], ["O", 0.8223, 0.1988, 0.9638], ["O", 0.3093, 0.7685, 0.7417], ["Nb", 0.0904, 0.6839, 0.6506], ["O", 0.9644, 0.7038, 0.8289], ["O", 0.6715, 0.3236, 0.6204], ["O", 0.0695, 0.1924, 0.8447], ["O", 0.9248, 0.9614, 0.7319], ["O", 0.2804, 0.0209, 0.9082], ["O", 0.1531, 0.837, 0.9642], ["O", 0.4996, 0.9715, 0.9651], ["O", 0.0233, 0.5338, 0.6206], ["O", 0.7417, 0.0207, 0.8432], ["O", 0.9188, 0.5755, 0.6724], ["O", 0.6837, 0.8761, 0.9085], ["O", 0.2495, 0.8388, 0.8659], ["O", 0.5915, 0.5325, 0.6701], ["Nb", 0.4756, 0.6065, 0.6503], ["Zr", 0.9008, 0.1486, 0.8187], ["O", 0.6707, 0.8201, 0.6188], ["O", 0.9239, 0.5677, 0.7761], ["O", 0.5812, 0.2631, 0.9166], ["O", 0.1232, 0.5612, 0.8545], ["O", 0.2301, 0.106, 0.7237], ["Zr", 0.6751, 0.1445, 0.6481], ["Nb", 0.3383, 0.0262, 0.6498], ["Nb", 0.1323, 0.302, 0.6603], ["O", 0.6586, 0.3454, 0.965], ["O", 0.7764, 0.1738, 0.9028], ["O", 0.9618, 0.9873, 0.6219], ["O", 0.1946, 0.6518, 0.7898], ["O", 0.8234, 0.509, 0.7234], ["Nb", 0.7638, 0.2802, 0.9324], ["O", 0.9196, 0.9465, 0.8034], ["O", 0.5337, 0.3879, 0.7346], ["O", 0.4808, 0.0101, 0.6688], ["Zr", 0.0229, 0.5553, 0.8152], ["O", 0.0604, 0.8042, 0.7252], ["O", 0.7292, 0.6671, 0.7663], ["O", 0.4028, 0.6579, 0.9144], ["O", 0.8003, 0.2269, 0.725], ["O", 0.3247, 0.1465, 0.62], ["O", 0.0122, 0.008, 0.9655]]}, "definitions": "The barrier for holes is the channel's valence edge less the insulator's, and that for electrons is the insulator's conduction edge less the channel's. By our own rule, the glass's valence edge passes over one filled level for every 20 anions, which in oxides usually puts it 0.2 to 0.7 eV under the highest, and with nitrogen can put it further. Its conduction edge passes over up to as many empty levels that are spread over fewer than ten atoms.", "run_times": ["r²SCAN and HSE06 on the channel's crystal (8 atoms): 8 s on 16 vCPUs (Intel Xeon).", "melt, quench and vibrations of the glass with PET-MAD, 6 runs (99 atoms): 1,714 to 1,851 s each on 4 vCPUs (AMD EPYC).", "r²SCAN relaxation of the glass in the DFT code, 6 runs (99 atoms): 218 to 491 s each on 16 vCPUs (Intel Xeon).", "levels of the glass in the DFT code, once with HSE06 and twice with dielectric-dependent PBE0, 6 runs (99 atoms): 232 to 501 s each on 16 vCPUs (AMD EPYC, Intel Xeon).", "melt and quench of the insulator on the channel with PET-MAD, 10 runs (279 atoms): 775 to 1,324 s each on 16 vCPUs (AMD EPYC, Intel Xeon).", "r²SCAN relaxation of the stack in the DFT code, 10 runs (375 atoms): 200 to 402 s each on 16 vCPUs (AMD EPYC, Intel Xeon)."]}